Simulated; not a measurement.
{"formula": "C7H4CuN4O3", "space_group": "P-1", "property": "Bader charges", "method": {"name": "r²SCAN+rVV10, with Bader's analysis of the density", "program": "our DFT code", "known_error": "In our tests on over 100 crystals, our DFT code's and VASP's mean charges of an element differed by 0.01 e in the median, and by about 0.3 e at most, in perchlorates, where our DFT code's match a calculation with all the electrons."}, "notes": ["Sites are numbered by element in the order of the structure's list, and are given only where an element's atoms differ by 0.05 e or more.", "A Bader charge is not an oxidation state: in a salt it's usually smaller, and in an alloy it also counts how the atoms share the space.", "Our own script averages the atoms' charges, and gives any maximum of the density on a bond between two like atoms of a non-metal or metalloid to those atoms.", "The remaining notes are on the crystal's structure and ground state.", "Without a U, the gap in r²SCAN+rVV10 of a compound with moments on an open d shell can be several times too narrow.", "r²SCAN+rVV10 can choose the wrong magnetic order, or give one to a crystal that really has none."], "caution": "The crystal's structure or ground state is in some doubt; see the notes after the results.", "structure": {"cell": {"a": 6.629, "b": 8.549, "c": 8.308, "alpha": 112.26, "beta": 96.2, "gamma": 107.62}, "sites": [["Cu", "2i", 0.0923, 0.0737, 0.2385], ["C", "2i", 0.1289, 0.338, 0.8695], ["C", "2i", 0.2458, 0.5741, 0.7768], ["C", "2i", 0.2392, 0.5218, 0.9174], ["C", "2i", 0.2673, 0.4516, 0.2479], ["C", "2i", 0.3658, 0.6578, 0.0949], ["C", "2i", 0.3736, 0.6192, 0.2489], ["C", "2i", 0.4826, 0.2448, 0.5879], ["O", "2i", 0.1276, 0.8823, 0.6221], ["O", "2i", 0.2534, 0.007, 0.0463], ["O", "2i", 0.5225, 0.1824, 0.8838], ["N", "2i", -0.0388, 0.8165, 0.1751], ["N", "2i", 0.1791, 0.3144, 0.2526], ["N", "2i", 0.2552, 0.6207, 0.6626], ["N", "2i", 0.3609, 0.1341, 0.4526], ["H", "2i", 0.1641, 0.7792, 0.6254], ["H", "2i", 0.2654, -0.0124, 0.6772], ["H", "2i", 0.3344, 0.9345, 0.0703], ["H", "2i", 0.3577, 0.1039, 0.0279]], "relaxed_in": "r²SCAN+rVV10", "starting_structure": "a calculated one from the Materials Cloud three-dimensional crystals database, as copied in the data set Massive Atomic Diversity"}, "values": {"mean_charges_e": {"Cu": 1.31, "C": 0.74, "O": -1.22, "N": -1.35, "H": 0.64}, "charges_of_unlike_sites_e": {"C1": 0.93, "C2": 0.94, "C3": 0.23, "C4": 0.94, "C5": 0.93, "C6": 0.25, "C7": 0.96, "O1": -1.18, "O2": -1.21, "O3": -1.26}, "mean_basin_volumes_Å3": {"Cu": 9.4, "C": 8.9, "O": 15.9, "N": 18.6, "H": 1.8}}, "ground_state": {"method": "r²SCAN+rVV10", "program": "our DFT code", "energy_above_hull_meV_per_atom": 337, "magnetic_order": "ferromagnetic", "kind_of_order_is_decided_in_this_method": false}, "notes_on_the_results": {"notes": ["The remaining notes are on the crystal's structure and ground state.", "The magnetic order is undecided, since the lowest states are too close to rank with confidence."]}, "run_times": {"this_property": ["Our DFT code, r²SCAN+rVV10 single point with Bader charges (38 atoms, 120 k-points, spin-polarised): 93 s on 16 vCPUs (AMD EPYC)."]}}